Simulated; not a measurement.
{"formula": "Zr8FeGa2", "space_group": "C2/m", "property": "plasma frequency and Fermi velocity", "method": {"name": "r²SCAN", "program": "The DFT code and BoltzTraP2 26.3.1", "known_error": "In our tests on 28 metals, its plasma frequencies missed the measured ones by 13% in the median and were mostly too high, most of all in the magnets Fe and FeSn, at 1.7 and 2.6 times the measured."}, "notes": ["BoltzTraP2 interpolated the bands from 2074 irreducible k-points. The sums over the Fermi surface are at 300 K, without spin–orbit coupling. The plasma frequency is Drude's, unscreened. All electrons are taken to have one mean free path λ, which isn't calculated. Correlations that make electrons heavier are left out.", "These are the figures of the magnetic order that is given, and can change much with that order.", "The remaining notes are on the crystal's structure and ground state.", "r²SCAN puts the magnetic metals Cr, Fe and Co too low in energy beside many of their compounds, so one that has been made can seem unstable, most of all where that element is among its competing phases."], "caution": "The crystal's structure or ground state is in some doubt; see the notes after the results.", "values": {"plasma_frequency_eV": 2.27, "rms_fermi_velocity_1e5_m_per_s": 2.31, "resistivity_times_mean_free_path_1e-16_ohm_m2": 23.4, "lowest_plasma_frequency_eV": 1.91, "highest_plasma_frequency_eV": 2.52, "resistivity_times_mean_free_path_along_best_axis_1e-16_ohm_m2": 19.2, "resistivity_times_mean_free_path_along_worst_axis_1e-16_ohm_m2": 31.0, "spin_polarisation_of_current_percent": -3}, "structure": {"cell": {"a": 16.89, "b": 4.273, "c": 6.364, "beta": 97.65}, "sites": [["Zr", "4i", 0.0974, 0, 0.5195], ["Zr", "4i", 0.1443, 0, 0.0299], ["Zr", "4i", 0.2828, 0, 0.6577], ["Zr", "4i", 0.4957, 0, 0.2326], ["Fe", "2a", 0, 0, 0], ["Ga", "4i", 0.3186, 0, 0.2247]], "relaxed_in": "r²SCAN", "starting_structure": "a calculated one from the Alexandria database"}, "ground_state": {"method": "r²SCAN", "program": "dft", "energy_above_hull_meV_per_atom": 125, "magnetic_order": "ferrimagnetic", "kind_of_order_is_decided_in_this_method": false}, "notes_on_the_results": {"notes": ["The plasma frequency is 2.52 eV along b, 2.35 at 24° from the normal to the ab plane and 1.91 at 5° from [10−1], with a root mean square of 2.27.", "The resistivity times λ is 19.2 × 10⁻¹⁶ Ω m² along b, 22.7 at 21° from the normal to the ab plane and 31.0 at 2° from [10−1], with a harmonic mean of 23.4.", "The mean plasma frequency is 1.58 eV for the majority spin and 1.63 eV for the minority spin, which add in squares. In these sums the two spins have 0.39 and 0.38 states per eV and atom, with root-mean-square velocities of 2.25 and 2.37 × 10⁵ m/s. With one relaxation time, the current's spin polarisation is 3%, in favour of the minority spin.", "The remaining notes are on the crystal's structure and ground state.", "The magnetic order is undecided, since the lowest states are too close to rank with confidence. DFT often gives a metal weak moments that the real one lacks, so this one's may not be real."]}, "run_times": {"this_property": ["r²SCAN single point with band energies, 9 runs (11 atoms, 392 k-points, spin-polarised): from 86 s (bands at 104 k-points) to 3.7 min (bands at 691 k-points) on 16 vCPUs (Intel Xeon), summing to 23 min.", "BoltzTraP2, band interpolation and Boltzmann transport, 4 runs (11 atoms, 16 bands): from 7 s (104 irreducible k-points) to 23 s (2,074 irreducible k-points) on 4 vCPUs (AMD EPYC), summing to 45 s.", "Together these used 6.3 vCPU-hours."]}}